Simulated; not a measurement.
{"formula": "MnAuSe2", "space_group": "R-3m", "property": "electric field gradients and quadrupole couplings", "method": {"name": "r²SCAN", "program": "dft", "known_error": "These runs use the DFT code's usual PAW data, as the ground state did."}, "notes": ["The gradients are for atoms at rest. Vzz is the tensor's principal value of largest size. A coupling is the size of eQVzz/h, for the isotope's tabulated quadrupole moment Q (Stone, IAEA, INDC(NDS)-0833, 2021).", "Spin–orbit coupling is left out, which can move the gradients at and beside Au. In our tests it moved some heavy elements' by next to nothing, and Bi's in Bi₂Se₃ by over half.", "The gradients are those of the magnetic state, whose order, uneven filling of the orbitals or slight distortion can give a site a gradient or an asymmetry that the structure's symmetry forbids. Where it makes a site's atoms differ, the largest is given. An NQR line leaves out the hyperfine field of that order, which would split it.", "The remaining notes are on the crystal's structure and ground state.", "Without a U, r²SCAN can turn an insulating sulfide or selenide with moments into a metal, as r²SCAN did GaV₄S₈ in our tests, though most such metals had no gap in HSE06 either.", "r²SCAN can give a metal moments that are too large, or that the real one lacks, and can choose the wrong order."], "caution": "Some of these results are doubtful; see the notes after them.", "structure": {"cell": {"a": 3.77, "c": 22.693}, "sites": [["Mn", "3a", 0, 0, 0], ["Au", "3b", 0, 0, 0.5], ["Se", "6c", 0, 0, 0.3939]], "relaxed_in": "r²SCAN", "starting_structure": "a calculated one from the Open Quantum Materials Database"}, "values": {"sites": {"Mn": {"Vzz_1e21_V_per_m2": 0.36, "asymmetry": 0.0, "isotope": "55Mn", "quadrupole_coupling_size_MHz": 2.9, "highest_NQR_line_MHz": 0.87}, "Au": {"Vzz_1e21_V_per_m2": -40.9, "asymmetry": 0.0, "Vzz_axis": "along c (towards a neighbouring Se)", "isotope": "197Au", "quadrupole_coupling_size_MHz": 541, "highest_NQR_line_MHz": 270}, "Se": {"Vzz_1e21_V_per_m2": 5.12, "asymmetry": 0.0}}}, "ground_state": {"method": "r²SCAN", "program": "dft", "energy_above_hull_meV_per_atom": 54, "magnetic_order": "antiferromagnetic"}, "notes_on_the_results": {"notes": ["By Löwdin's projections in the DFT code, Au's d orbitals hold 9.71 electrons, and dxy + dx²−y² − (dxz + dyz)/2 − dz² is +0.23, with z along the axis of Vzz. These counts move charge from anions to cations, so they compare only between sites with like neighbours, and to about 0.03 electron. A positive imbalance makes Vzz more positive, but uneven p orbitals, which aren't counted, often outweigh it.", "The gradient at Au is less sure than the known error says. Those of linear gold(I) were 11 to 38% too small, and those of square-planar gold(III) up to 1.9 mm/s off, most of all where the measured one is near zero.", "At Mn and Se, a coarser mesh of k-points may change the gradient by up to a quarter, or by 0.04 × 10²¹ V/m² where it is small.", "The remaining notes are on the crystal's structure and ground state.", "The Mn ions lie on a symmetry axis and, by a rough count from the net moment, may have their d level partly filled, and no run started from a Jahn–Teller distortion that alternates from ion to ion. So r²SCAN could have missed a gap that needs such a distortion, or an order of the orbitals or charges."]}, "run_times": {"this_property": ["r²SCAN single point with electric field gradients (8 atoms, 2,450 k-points, spin-polarised): 1.8 min on 16 vCPUs (Intel Xeon).", "r²SCAN single point with electric field gradients on a coarser k-mesh as a check (8 atoms, 1,323 k-points, spin-polarised): 32 s on 16 vCPUs (Intel Xeon).", "r²SCAN single point (8 atoms, 1,568 k-points, spin-polarised): 42 s on 16 vCPUs (Intel Xeon).", "Together these used 49 vCPU-minutes."]}}